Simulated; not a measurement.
{"formula": "C6H6Cl2FeN2S2", "space_group": "C2/c", "property": "magnetic ordering temperature, exchange couplings and magnons", "method": {"name": "r²SCAN+rVV10 fit to collinear orders' energies, with a classical Monte Carlo", "program": "The DFT code and UppASD 6.0.2", "known_error": "On insulators in our tests, it came within a quarter of the measured ordering temperature for 8 of 17, and was mostly too high."}, "notes": ["The couplings are from the energies of collinear orders, with the relaxed crystal held. 15 runs were made, in cells of up to 114 atoms. The k-meshes have 24 to 80 points.", "The Curie–Weiss temperature is much rougher than an ordering temperature, and can have the wrong sign where couplings compete.", "A coupling's neighbours are the number of such pairs that an atom of its first site has, on average.", "With the same couplings, quantum spins S would have mean-field and Curie–Weiss temperatures (S + 1)/S times as large as these classical ones.", "For Cr, Mn, Fe and Ni, r²SCAN's couplings are about 1.2 to 2.2 times too strong (judging by Alaei et al., arXiv:2504.15764). Classical spins order too low, which partly hides that in the temperature.", "The remaining notes are on the crystal's structure and ground state.", "Without a U, the gap in r²SCAN+rVV10 of a compound with moments on an open d shell can be several times too narrow.", "r²SCAN+rVV10 can choose the wrong magnetic order, or give one to a crystal that really has none."], "caution": "Some of these results are doubtful; see the notes after them.", "values": {"neel_temperature_K": null, "mean_field_temperature_K": 35, "curie_weiss_temperature_K": -48, "model_keeps_the_order": true, "magnon_bandwidth_meV": 3.8, "fastest_magnon_speed_km_per_s": 1.9, "mean_spins_with_what_they_induce_μB": {"Fe": 4.0}, "chief_couplings": [{"pair": "Fe–Fe", "distance_Å": 3.61, "neighbours": 2, "spins": "opposed", "J_meV": -5.39}, {"pair": "Fe–Fe", "distance_Å": 7.23, "neighbours": 2, "spins": "parallel", "J_meV": -0.81}]}, "structure": {"cell": {"a": 17.632, "b": 3.615, "c": 14.731, "beta": 95.48}, "sites": [["Fe", "4e", 0, 0.0394, 0.25], ["C", "8f", 0.0854, 0.1281, 0.0789], ["C", "8f", 0.1652, 0.0657, 0.6942], ["C", "8f", 0.2143, 0.0572, 0.6283], ["N", "8f", 0.092, 0.0394, 0.1659], ["H", "8f", 0.0331, 0.2259, 0.0428], ["H", "8f", 0.1788, 0.1486, 0.7643], ["H", "8f", 0.2257, 0.376, 0.3662], ["S", "8f", 0.1674, 0.0855, 0.0275], ["Cl", "8f", 0.064, 0.4632, 0.8468]], "relaxed_in": "r²SCAN+rVV10", "starting_structure": "a measured one from the Crystallography Open Database"}, "ground_state": {"method": "r²SCAN+rVV10", "program": "dft", "energy_above_hull_meV_per_atom": 281, "magnetic_order": "antiferromagnetic"}, "notes_on_the_results": {"notes": ["They are fitted to E = −Σ J e·e over pairs of unit vectors, so a positive J favours parallel spins. There are 4 couplings, out to 9.0 Å, which take in those of longer bonds. Of the couplings, 2 are too small to tell from none, and taken as none. The fit misses the energies by 0.02 meV per spin, where those energies span 11 meV per spin.", "All of one atom's couplings add up to: Fe +9.16 meV. In such a sum each counts as positive where it favours this order. In the model, parallel spins lie 11 meV per spin above this order, with the structure held.", "In the model this order is stable against every small turn, so no spiral, canting or other order lies lower.", "In a classical Monte Carlo (UppASD) it orders at 0.77 K, against 35 K in mean field. Its couplings of over a twentieth of the strongest join the spins only into chains. The Monte Carlo's figure then rests on what little holds the order together, and on the shape of the sample that was simulated, so it isn't given as a value. Whether and where the real crystal orders would also depend on quantum fluctuations and on the anisotropy, which is left out.", "The magnons are from linear spin-wave theory without anisotropy. The long waves' speed in the slowest direction couldn't be settled.", "The remaining notes are on the crystal's structure and ground state.", "Its volume ends 5% smaller than in the measured structure from which it began. The calculation leaves out thermal and zero-point expansion."]}, "run_times": {"this_property": ["r²SCAN+rVV10 single point, 13 runs (spin-polarised): from 27 s (76 atoms, 42 k-points) to 11 min (114 atoms, 24 k-points) on 16 vCPUs (Intel Xeon), summing to 39 min.", "r²SCAN+rVV10 single point, 2 runs (38 atoms, 80 k-points, spin-polarised): 52 to 93 s each on 4 vCPUs (Intel Xeon).", "UppASD, classical Heisenberg Monte Carlo temperature scan with the model's ground state and spin waves (4 spins and 8 couplings per cell, supercells of some thousands of spins): 48 s on 16 vCPUs (AMD EPYC).", "Together these used 11 vCPU-hours."]}}